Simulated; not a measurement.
{"formula": "BaAg2SnGe", "space_group": "P4/nmm", "property": "relaxed structure and formation energy", "method": {"name": "r²SCAN", "program": "dft", "known_error": "On alloys and other crystals with few anions or none in our tests, it missed measured formation enthalpies by 0.05 eV per atom and volumes by 1.5% on average. Its competing phases and elements may have used any of our builds. Put on one zero, their energies agreed within 0.13 meV per atom in nine of ten, but about one magnetic run in fifty ended in another state."}, "notes": ["A learned potential took the relaxation's first steps, and DFT finished it. No distortion of lower symmetry was looked for, except any that an order of spins or orbitals brings, so the crystal may be unstable against one.", "The values with spin–orbit coupling rest on a further run, with no atom moved. All the others leave it out.", "The hull is built from a list of measured and predicted phases of these elements, in the same method. Most of those were relaxed by a learned potential and then loosely by DFT, which in a few left the potential's cell as it was.", "In our tests the cohesive energies of 22 transition metals missed by 0.4 eV per atom on average, and a compound carries its elements' errors in proportion.", "The states at the Fermi level are averaged over about 0.1 eV.", "A label such as Ag1 counts that element's sites, in the structure's order.", "The formation energy is relative to bcc Ba, fcc Ag, grey Sn and diamond Ge.", "Our list of phases has no other structure of this formula, so none was compared.", "r²SCAN puts grey tin, the reference for Sn, about 0.1 eV per atom too far below white tin, the metal (against the real difference in Mehl et al., arXiv:2010.07168). So a metal's formation energy can be about 0.1 eV too high for each Sn atom, as our fit to measured intermetallics also finds, with a wide scatter. That changes its energy above the hull only where elemental Sn is a competing phase."], "structure": {"origin_choice": 2, "cell": {"a": 4.661, "c": 11.411}, "sites": [["Ba", "2c", 0.25, 0.25, 0.2334], ["Ag", "2a", 0.75, 0.25, 0], ["Ag", "2c", 0.25, 0.25, 0.6491], ["Sn", "2b", 0.75, 0.25, 0.5], ["Ge", "2c", 0.25, 0.25, 0.8805]], "relaxed_in": "r²SCAN", "before_relaxation": {"source": "a calculated one from the Open Quantum Materials Database", "space_group": "P4/nmm", "origin_choice": 2, "cell": {"a": 4.711, "c": 11.469}, "sites": [["Ba", "2c", 0.25, 0.25, 0.2345], ["Ag", "2a", 0.75, 0.25, 0], ["Ag", "2c", 0.25, 0.25, 0.6489], ["Sn", "2b", 0.75, 0.25, 0.5], ["Ge", "2c", 0.25, 0.25, 0.8804]]}}, "values": {"formation_energy_eV_per_atom": -0.354, "energy_above_hull_meV_per_atom": 51, "cohesive_energy_eV_per_atom": 3.34, "band_gap_eV": 0.0, "states_at_fermi_level_per_eV_per_atom": 0.44, "unenhanced_sommerfeld_coefficient_mJ_per_K2_per_mol_of_atoms": 1.04, "density_g_per_cm3": 7.29, "volume_Å3_per_atom": 24.79, "magnetic_order": "none", "formation_energy_with_spin_orbit_eV_per_atom": -0.354, "band_gap_with_spin_orbit_eV": 0.0, "states_at_fermi_level_with_spin_orbit_per_eV_per_atom": 0.44, "dimensions_of_bonding": 3, "is_polar": false, "nearest_neighbours_Å": {"Ag–Ge": 2.64, "Ag–Sn": 2.89, "Ba–Ag": 3.54}, "neighbours": {"Ba": "8 Ag (4 at 3.54 and 4 at 3.56 Å), 4 Ge at 3.54 Å and 4 Sn at 3.83 Å [1 more Ge at 4.03 Å]", "Ag1": "4 Ge at 2.70 Å, 4 Ag at 3.30 Å and 4 Ba at 3.54 Å", "Ag2": "1 Ge at 2.64 Å, 4 Sn at 2.89 Å and 4 Ba at 3.56 Å", "Sn": "4 Ag at 2.89 Å, 4 Sn at 3.30 Å and 4 Ba at 3.83 Å [distorted cuboctahedron]", "Ge": "5 Ag (1 at 2.64 and 4 at 2.70 Å) and 4 Ba at 3.54 Å [1 more Ba at 4.03 Å]"}, "lowest_mixture_of_other_formulas": [{"formula": "BaAg2Sn2", "space_group": "I4/mmm", "share_of_atoms": 0.5, "formation_energy_eV_per_atom": -0.432, "structure_is_from": "the Materials Project"}, {"formula": "BaGe2", "space_group": "Pnma", "share_of_atoms": 0.3, "formation_energy_eV_per_atom": -0.631, "structure_is_from": "the Materials Project"}, {"formula": "Ag", "share_of_atoms": 0.2}], "energy_above_that_mixture_meV_per_atom": 51}, "notes_on_the_results": {"notes": ["No lower state came from starting with parallel or opposed spins."]}, "run_times": {"relaxation_and_ground_state": ["The learned potential PET-MAD, first guess at the structure, which DFT may not use (10 atoms): 9 s on 4 vCPUs (Intel Xeon).", "r²SCAN single point, 9 runs: from 12 s (10 atoms, 128 k-points, light settings) to 75 s (20 atoms, 64 k-points, spin-polarised, light settings) on 4 vCPUs (Intel Xeon), summing to 4.6 min.", "r²SCAN single point, 2 runs (20 atoms, 64 k-points, spin-polarised, light settings): 8 to 14 s each on 16 vCPUs (AMD EPYC).", "r²SCAN relaxation (10 atoms, 144 k-points, 4 steps): 22 s on 4 vCPUs (Intel Xeon).", "r²SCAN single point with band energies (10 atoms, 196 k-points, bands at 101 k-points): 8 s on 16 vCPUs (AMD EPYC).", "r²SCAN single point with density of states (10 atoms, 147 k-points, 1,176-point k-mesh for the density of states): 11 s on 16 vCPUs (Intel Xeon).", "r²SCAN+SOC single point with density of states (10 atoms, 147 k-points, 1,176-point k-mesh for the density of states): 69 s on 16 vCPUs (Intel Xeon).", "Together these used 50 vCPU-minutes."]}}